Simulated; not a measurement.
{"formula": "BaBiO3", "space_group": "C2/m", "property": "Seebeck coefficient against doping and temperature", "of": {"carriers": "holes"}, "method": {"name": "Boltzmann equation at a constant relaxation time, on r²SCAN's bands with spin–orbit coupling", "program": "The DFT code and BoltzTraP2 26.3.1", "known_error": "In our tests on 18 doped crystals with gaps under 1 eV in r²SCAN, it missed 76 measured coefficients by 24 μV/K in the median, and nine in ten by under 100."}, "notes": ["BoltzTraP2 interpolated the bands from 641 k-points that symmetry leaves distinct, and misses further points near the edges by about 1 meV.", "The undoped values hang on the gap, and the coefficient above all on the assumption that electrons and holes have the same relaxation time.", "Each mass is that of one parabolic band with as many holes and the same conductivity or Seebeck coefficient. Those are of the holes alone, and count the undoped crystal's own among them.", "The values without an axis are for grains of all orientations side by side. In so low a symmetry the axes are the conductivity's principal ones, which are found anew at each doping and temperature.", "While one sign of carrier conducts, the coefficient depends on how the relaxation time changes with energy, and not on its length. The second set of values has scattering in proportion to the density of states, which in doped crystals missed measurements by more, nearly always falling short, and sometimes had the wrong sign.", "The highest power factor is sought among the dopings of 10¹⁷ to 10²¹ per cm³ that give the coefficient the carriers' own sign, and leave the Fermi level within 0.5 eV of the gap.", "Doping only moves the Fermi level in the static crystal's bands, which is crude at 10²¹ per cm³. Phonon drag and polarons are left out, and whether the crystal can be so doped or so heated isn't calculated."], "caution": "Some of these results are doubtful; see the notes after them.", "structure": {"cell": {"a": 10.641, "b": 6.15, "c": 6.207, "beta": 125.33}, "sites": [["Ba", "4i", 0.2489, 0, 0.7425], ["Bi", "2a", 0, 0, 0], ["Bi", "2d", 0, 0.5, 0.5], ["O", "4i", 0.2606, 0, 0.1886], ["O", "8j", 0.0396, 0.2577, 0.3011]], "relaxed_in": "r²SCAN", "starting_structure": "a calculated one from the Open Quantum Materials Database"}, "values": {"net_doping_per_cm3": [1e+18, 1e+19, 1e+20, 1e+21], "seebeck_coefficient_microvolt_per_K": {"300 K": [386, 433, 240, 65], "600 K": [-49, 102, 287, 108], "900 K": [-54, -22, 204, 133]}, "seebeck_coefficient_with_scattering_by_density_of_states_microvolt_per_K": {"300 K": [-325, 326, 219, 63], "600 K": [-206, -210, 137, 111], "900 K": [-151, -152, -78, 131]}, "seebeck_coefficient_by_axis_microvolt_per_K": {"best conducting": {"300 K": [379, 428, 232, 55], "600 K": [-57, 89, 281, 97], "900 K": [-59, -29, 190, 124]}, "second": {"300 K": [481, 426, 233, 55], "600 K": [40, 191, 275, 97], "900 K": [-4, 33, 228, 123]}, "third": {"300 K": [97, 505, 319, 107], "600 K": [-143, -14, 335, 144], "900 K": [-104, -76, 191, 162]}}, "conductivity_over_relaxation_time_1e18_per_ohm_m_s": {"300 K": [0.06, 0.44, 4.3, 42], "600 K": [1.2, 1.1, 4.3, 41], "900 K": [4.3, 4.1, 5.5, 40]}, "conductivity_over_relaxation_time_by_axis_1e18_per_ohm_m_s": {"best conducting": {"300 K": [0.083, 0.6, 5.9, 50], "600 K": [1.6, 1.5, 5.5, 47], "900 K": [5.3, 5.1, 6.6, 45]}, "second": {"300 K": [0.076, 0.6, 5.9, 50], "600 K": [1.1, 1.2, 5.4, 47], "900 K": [4.0, 4.0, 6.2, 44]}, "third": {"300 K": [0.023, 0.11, 1.2, 26], "600 K": [0.92, 0.76, 2.1, 28], "900 K": [3.5, 3.3, 3.6, 30]}}, "undoped_seebeck_coefficient_microvolt_per_K": {"300 K": -118, "600 K": -65, "900 K": -57}, "undoped_seebeck_coefficient_with_scattering_by_density_of_states_microvolt_per_K": {"300 K": -364, "600 K": -204, "900 K": -150}, "undoped_seebeck_coefficient_by_axis_microvolt_per_K": {"best conducting": {"300 K": -135, "600 K": -72, "900 K": -62}, "second": {"300 K": 55, "600 K": 21, "900 K": -8}, "third": {"300 K": -312, "600 K": -154, "900 K": -106}}, "undoped_conductivity_over_relaxation_time_1e18_per_ohm_m_s": {"300 K": 0.053, "600 K": 1.2, "900 K": 4.3}, "undoped_conductivity_over_relaxation_time_by_axis_1e18_per_ohm_m_s": {"best conducting": {"300 K": 0.075, "600 K": 1.6, "900 K": 5.3}, "second": {"300 K": 0.048, "600 K": 1.1, "900 K": 4.0}, "third": {"300 K": 0.036, "600 K": 0.95, "900 K": 3.5}}, "undoped_carriers_of_each_sign_per_cm3": {"300 K": 3.4e+17, "600 K": 8.4e+18, "900 K": 3.2e+19}, "fermi_level_below_the_valence_band_top_eV": {"300 K": [-0.12, -0.07, 0.0, 0.13], "600 K": [-0.19, -0.16, -0.06, 0.12], "900 K": [-0.22, -0.21, -0.12, 0.1]}, "conductivity_mass_in_electron_masses": {"300 K": [0.65, 0.65, 0.65, 0.67], "600 K": [0.67, 0.67, 0.67, 0.69], "900 K": [0.69, 0.69, 0.69, 0.71]}, "seebeck_mass_in_electron_masses": {"300 K": [3.0, 3.0, 2.9, 2.2], "600 K": [2.4, 2.4, 2.4, 2.0], "900 K": [2.1, 2.1, 2.0, 1.7]}, "highest_power_factor_over_relaxation_time_1e10_W_per_m_K2_s": {"300 K": 29, "600 K": 56, "900 K": 74}, "doping_at_that_power_factor_per_cm3": {"300 K": 3e+20, "600 K": 5e+20, "900 K": 7e+20}, "seebeck_coefficient_at_that_power_factor_microvolt_per_K": {"300 K": 164, "600 K": 167, "900 K": 164}, "gap_of_these_bands_eV": 0.22}, "ground_state": {"method": "r²SCAN", "program": "dft", "energy_above_hull_meV_per_atom": 0, "magnetic_order": "none"}, "notes_on_the_results": {"notes": ["The undoped crystal's own electrons and holes change the coefficient by 10 μV/K or more up to 10¹⁸ per cm³ at 300 K, up to 10²⁰ at 600 K and up to 10²⁰ at 900 K, and the second set's often at heavier doping and lower temperature too. Those values, of which some even have their sign reversed, hang on the gap, and on giving electrons and holes the same relaxation time. r²SCAN usually makes a gap too narrow. HSE06 gives these bands a gap of 0.59 eV.", "The bands have a gap of 0.22 eV, against a gap of 0.29 eV without spin–orbit coupling.", "Within 0.3 eV of their top, the valence bands have maxima at a point near k = (0.01, 0.49, −0.5) (2 valleys). Here k is in the reciprocal axes of the conventional cell. Valleys with a barrier of under 15 meV between them count as one.", "The remaining notes are on the crystal's structure and ground state.", "The crystal's relaxation began in space group P-1 with 10 atoms in the primitive cell, and ended within 0.03 Å of the higher symmetry of space group C2/m.", "In r²SCAN, a gap as narrow as this crystal's is often half the real one, or less."]}, "run_times": {"this_property": ["r²SCAN+SOC single point with band energies, 3 runs (10 atoms, 5×5×5 k-mesh): from 34 s (bands at 112 k-points) to 79 s (bands at 305 k-points) on 16 vCPUs (Intel Xeon), summing to 2.6 min.", "BoltzTraP2, band interpolation and Boltzmann transport (10 atoms, 2 bands, 641 irreducible k-points): 6 s on 4 vCPUs (Intel Xeon).", "BoltzTraP2, band interpolation and search for valleys (10 atoms, 2 bands, 641 irreducible k-points): 6 s on 4 vCPUs (Intel Xeon).", "Together these used 43 vCPU-minutes."]}}